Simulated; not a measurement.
{"formula": "Rh5Zn4Si", "space_group": "P4/mmm", "property": "orbital make-up of the electronic states", "method": {"name": "r²SCAN, with Löwdin's projections of the states", "program": "our DFT code", "known_error": "In our tests on 61 crystals, our DFT code and VASP agreed within 0.05 eV on a centre and 1 point on a share nine times in ten, but another choice of orbitals often changes a share by 10 to 60% of itself, and typically moves a centre by 0.1 eV, or by 0.3 for an early metal's d and 0.7 for a metal's p."}, "notes": ["Our DFT code projects the states on free atoms' orbitals, made orthogonal by Löwdin's method, and our own script averages over energy, so counts and shares are approximate.", "A shell's centre is the mean energy of the middle 80% of its filled states, over all its element's atoms, and its marks are the means around their 10% and 90% points. Its count includes its share of the bonds, so a formally empty shell has one too.", "In our tests against measurement (in arXiv:1505.05245 and arXiv:2007.11150), r²SCAN put the d states of Zn and Cd 1.6 to 3.2 eV too high.", "Energies are from the Fermi level, and states are counted down to −12 eV, or −17 for Zn 3d and Si 3p. A shell may have gaps between its marks, so its centre is a mean and needn't be a level. Weight in a distant band can pull a mark far out, and the centre too.", "Densities of states are of both spins, and are converged to about 5%, except beside narrow peaks and in dips. Those at the Fermi level are averaged over about 0.1 eV, so beside a steep edge they take in its tail.", "The rest of the states lies in shells that aren't named, such as most elements' outer s, or in no orbital, as between the atoms. Most metals' empty p shells aren't projected on, so their neighbours' counts and shares take in part of that weight."], "structure": {"cell": {"a": 2.955, "c": 15.019}, "sites": [["Rh", "1a", 0, 0, 0], ["Rh", "2g", 0, 0, 0.2012], ["Rh", "2g", 0, 0, 0.4086], ["Zn", "2h", 0.5, 0.5, 0.1002], ["Zn", "2h", 0.5, 0.5, 0.298], ["Si", "1d", 0.5, 0.5, 0.5]], "relaxed_in": "r²SCAN", "starting_structure": "a calculated one from the Alexandria database"}, "values": {"filled_shells": {"Rh 4d": {"electrons_per_atom": 8.7, "centre_eV": -2.46, "lower_mark_eV": -5.5, "upper_mark_eV": -0.6}, "Zn 3d": {"electrons_per_atom": 10.0, "centre_eV": -6.9, "lower_mark_eV": -7.3, "upper_mark_eV": -5.9}, "Si 3p": {"electrons_per_atom": 2.7, "centre_eV": -5.19, "lower_mark_eV": -8.4, "upper_mark_eV": -1.8}}, "states_at_the_fermi_level_per_eV_per_atom": 0.31, "mean_states_per_eV_per_atom_in_ranges_from_the_fermi_level": {"−1.5 to 0 eV": 0.98, "−0.3 to 0 eV": 0.43, "0 to 0.3 eV": 0.29, "0 to 1.5 eV": 0.3}, "shares_at_the_fermi_level_percent": {"Rh 4d": 74, "Si 3p": 3, "Zn 3d": 2, "the rest": 21}, "states_at_the_fermi_level_per_eV_per_atom_of_its_element": {"Rh 4d": 0.45, "Zn 3d": 0.016, "Si 3p": 0.11}}, "ground_state": {"method": "r²SCAN", "program": "our DFT code", "energy_above_hull_meV_per_atom": 49, "magnetic_order": "none"}, "notes_on_the_results": {"notes": ["Within 1.5 eV of the Fermi level the density of states, per eV and atom and averaged over about 0.1 eV, is highest (1.39) at −1.45 eV. Within 1.5 eV of the Fermi level it is lowest (0.23) at +0.95 eV."]}, "run_times": {"this_property": ["Our DFT code, r²SCAN single point with density of states (10 atoms, 432 k-points, 2,420-point k-mesh for the density of states): 15 s on 16 vCPUs (AMD EPYC)."]}}